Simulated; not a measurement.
{"formula": "YInGaSn", "space_group": "Pmmm", "property": "Bader charges", "method": {"name": "r²SCAN, with Bader's analysis of the density", "program": "our DFT code", "known_error": "In our tests on over 100 crystals, our DFT code's and VASP's mean charges of an element differed by 0.01 e in the median, and by about 0.3 e at most, in perchlorates, where our DFT code's match a calculation with all the electrons."}, "notes": ["A Bader charge is not an oxidation state: in a salt it's usually smaller, and in an alloy it also counts how the atoms share the space.", "Our own script averages the atoms' charges, and gives any maximum of the density on a bond between two like atoms of a non-metal or metalloid to those atoms.", "Electrons between the atoms, as in an electride, count as an atom's unless the density has a maximum there.", "The values leave out spin–orbit coupling.", "The remaining notes are on the crystal's structure and ground state.", "r²SCAN puts grey tin, the reference for Sn, about 0.1 eV per atom too far below white tin, the metal (against the real difference in Mehl et al., arXiv:2010.07168). So a metal's formation energy can be about 0.1 eV too high for each Sn atom, as our fit to measured intermetallics also finds, with a wide scatter. That changes its energy above the hull only where elemental Sn is a competing phase."], "values": {"mean_charges_e": {"Y": 1.52, "In": -0.29, "Ga": -0.56, "Sn": -0.67}, "mean_basin_volumes_Å3": {"Y": 16.6, "In": 24.9, "Ga": 23.2, "Sn": 28.4}}, "structure": {"cell": {"a": 4.37, "b": 4.473, "c": 4.766}, "sites": [["Y", "1a", 0, 0, 0], ["In", "1g", 0, 0.5, 0.5], ["Ga", "1f", 0.5, 0.5, 0], ["Sn", "1d", 0.5, 0, 0.5]], "relaxed_in": "r²SCAN", "starting_structure": "a calculated one from the Alexandria database"}, "ground_state": {"method": "r²SCAN", "program": "our DFT code", "energy_above_hull_meV_per_atom": 59, "magnetic_order": "none"}, "run_times": {"this_property": ["Our DFT code, r²SCAN single point with Bader charges (4 atoms, 2,200 k-points): 32 s on 4 vCPUs (AMD EPYC)."]}}